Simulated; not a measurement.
{"material": "amorphous Hf₅₆Ta₃₄Ba₁₀ oxide", "family": "amorphous high-κ oxides", "design": {"base": "Hf", "second": "Ta", "second_percent": 34, "third": "Ba", "third_percent": 10, "fourth": null, "fourth_percent": 0, "nitrogen": 0}, "nominal_atomic_percent": {"Ba": 3.26, "Hf": 18.24, "O": 67.43, "Ta": 11.07}, "method": "One cell of this glass, which learned potentials quenched from the melt and DFT then relaxed. One cell's values scatter about the glass's. Springs kept the hot anions from pairing. So fast a quench leaves more disorder than a real glass has, and the composition may really crystallise or unmix. VASP then calculated the cells in r²SCAN+rVV10 at one k-point, without spin. A cell counts as relaxed if no force is over 0.15 eV/Å. A learned potential proposes how the ions follow a strain or a field, and directions in which it slides are pinned. That can leave one cell's modulus a fifth too high. The moduli are Voigt's averages, an upper bound. Neighbours are counted within 1.32 times the cation's usual distance to its three nearest anions, and their means are over the cations. The mean bond length averages each kind of bond's median. The formation energy is from the elements' crystals and molecules, whose runs had their own cutoff and k-meshes, with no correction. The electrons' responses are plain r²SCAN's. The spectrum is of independent electrons on a finer mesh, with the empty bands raised by HSE06's shift. Tauc's line is fitted where α is 30,000 to 200,000 per cm, and no gap is given where it ends well below the cells' lowest transitions. The index is at 633 nm, from ε∞ in a finite field, with that spectrum's dispersion.", "check_against_measurements": {"summary": "Against measurements on dense films and bulk glasses of oxides and oxynitrides, this method's mean error, and its root-mean-square error in a change, were: density 1% low and 5% (45 cases); Young's modulus 18% low and 21% (29 cases); index 1% high and 3% (34 cases); dielectric constant κ 3% low and 37% (76 cases); Tauc gap 13% low and 23% (31 cases, and 1 with no value). Over amorphous materials of all sorts, they were 1% high and 2% for 50 bond lengths, and 1% high and 13% for 53 coordination numbers. No formation energy or thermal conductivity was compared.", "properties": {"density": {"bar": "met", "least_change_taken_as_resolved": "12%"}, "Young's modulus": {"bar": "missed, with an error in a change of 21% (23% among films), against a bar of 11% and 64% for predicting no change", "least_change_taken_as_resolved": "26%"}, "refractive index": {"bar": "missed, with an error in a change of 4.1% among films, against a bar of 3.5% and 19% for predicting no change", "least_change_taken_as_resolved": "7%"}, "dielectric constant κ": {"bar": "missed, with an error in a change of 37% (45% among films), against a bar of 15% and 90% for predicting no change", "least_change_taken_as_resolved": "57%"}, "Tauc gap": {"bar": "missed, with an error in a change of 23%, against a bar of 9% and 39% for predicting no change", "least_change_taken_as_resolved": "26%"}, "mean bond length": {"bar": "missed, with an error in a change of 2.7% among films, against a bar of 2% and 22% for predicting no change", "least_change_taken_as_resolved": "4%"}, "mean coordination number": {"bar": "missed, with an error in a change of 13% (15% among films), against a bar of 10% and 69% for predicting no change", "least_change_taken_as_resolved": "17%"}}}, "atoms_in_the_cell": {"Ba": 4, "Hf": 18, "O": 65, "Ta": 10}, "density_g_per_cm3": 8.496, "youngs_modulus_gpa": 124.784, "mean_coordination": 6.688, "mean_bond_length_angstrom": 2.191, "formation_energy_ev_per_atom": -3.468, "bulk_modulus_gpa": 102.837, "shear_modulus_gpa": 48.077, "failures": [], "structure_from_the_learned_potential": {"cubic_cell_side_angstrom": 10.988, "positions_angstrom": {"Ba": [[10.368, 5.46, 2.757], [7.004, 0.043, 6.455], [3.51, 7.91, 1.388], [7.415, 4.526, 4.7]], "Hf": [[5.202, 9.456, 9.576], [6.668, 2.505, 10.931], [2.126, 4.535, 0.185], [10.789, 1.998, 0.101], [1.454, 2.413, 2.824], [0.657, 10.057, 9.346], [10.287, 7.367, 6.663], [8.524, 10.783, 10.937], [8.742, 8.757, 2.635], [3.423, 0.946, 10.742], [5.578, 7.18, 7.386], [3.269, 10.886, 7.39], [6.296, 10.713, 2.455], [1.15, 2.194, 8.185], [2.47, 7.764, 5.204], [0.63, 10.312, 2.131], [10.83, 7.687, 0.109], [4.094, 2.758, 5.612]], "O": [[0.599, 7.778, 9.147], [8.98, 3.094, 3.361], [9.508, 1.012, 5.301], [0.548, 3.551, 1.278], [3.828, 7.842, 9.533], [1.766, 6.238, 4.185], [9.159, 6.497, 10.275], [3.644, 7.139, 6.87], [6.567, 0.552, 0.593], [1.81, 2.77, 10.094], [8.736, 1.849, 0.067], [9.541, 9.503, 6.537], [0.885, 0.333, 6.889], [4.422, 0.045, 2.835], [6.619, 2.02, 8.925], [6.341, 7.552, 9.403], [8.416, 10.756, 2.005], [4.305, 8.066, 4.171], [7.237, 9.901, 9.557], [2.897, 4.358, 5.922], [2.245, 9.46, 3.063], [5.512, 6.089, 2.834], [8.364, 7.49, 7.732], [2.849, 9.783, 5.643], [10.737, 1.085, 9.158], [10.552, 10.88, 0.312], [6.181, 8.718, 2.007], [4.653, 2.455, 10.872], [4.9, 3.797, 4.003], [5.994, 2.897, 6.395], [5.509, 5.209, 7.949], [3.881, 5.408, 0.752], [2.169, 0.451, 9.229], [10.672, 8.274, 2.091], [2.982, 3.515, 1.974], [10.195, 5.936, 5.347], [8.646, 8.618, 0.548], [7.136, 9.42, 4.116], [0.556, 8.631, 5.398], [1.162, 0.456, 3.989], [4.595, 0.243, 8.88], [4.429, 0.615, 5.661], [3.006, 1.95, 4.109], [10.298, 5.83, 8.002], [6.35, 3.671, 1.595], [8.065, 7.02, 3.308], [1.324, 6.66, 6.754], [1.917, 0.907, 1.266], [2.298, 5.532, 9.343], [4.176, 10.138, 0.186], [2.959, 1.978, 7.254], [10.049, 10.111, 3.659], [0.505, 3.618, 6.97], [7.116, 1.112, 3.753], [8.293, 4.175, 7.424], [9.665, 9.384, 9.414], [7.42, 4.27, 9.855], [0.934, 6.166, 0.656], [5.257, 9.204, 7.501], [2.148, 9.251, 8.084], [1.252, 9.192, 0.186], [0.713, 3.71, 4.168], [10.611, 1.369, 2.257], [10.359, 3.657, 9.803], [6.406, 6.972, 5.588]], "Ta": [[1.129, 4.848, 5.642], [10.792, 10.453, 5.568], [6.111, 7.7, 3.79], [3.108, 10.957, 4.158], [9.223, 4.863, 9.089], [2.385, 7.187, 8.505], [9.006, 1.282, 3.485], [8.158, 8.072, 9.485], [6.592, 3.681, 8.044], [4.769, 4.423, 2.205]]}}, "structure_relaxed_by_dft": {"cubic_cell_side_angstrom": 10.892, "positions_angstrom": {"Ba": [[10.193, 5.387, 2.676], [6.926, 10.826, 6.103], [3.421, 7.714, 1.352], [7.392, 4.49, 4.746]], "Hf": [[5.339, 9.541, 9.688], [6.731, 2.559, 0.119], [2.148, 4.491, 0.193], [10.788, 1.897, 0.14], [1.374, 2.399, 2.864], [0.769, 9.89, 9.346], [10.154, 7.375, 6.519], [8.566, 10.653, 10.627], [8.55, 8.693, 2.508], [3.477, 1.083, 10.765], [5.603, 7.343, 7.279], [3.369, 10.77, 7.449], [6.061, 10.571, 2.044], [1.106, 2.148, 8.136], [2.41, 7.752, 5.048], [0.607, 10.135, 2.156], [10.731, 7.57, 0.1], [4.059, 2.741, 5.616]], "O": [[0.778, 7.636, 9.188], [8.833, 3.061, 3.222], [9.226, 1.013, 5.138], [0.507, 3.493, 1.238], [3.814, 7.993, 9.503], [1.693, 6.169, 4.106], [9.129, 6.322, 10.127], [3.686, 7.168, 6.756], [6.559, 0.413, 0.12], [2.045, 2.682, 10.078], [8.715, 1.837, 0.054], [9.313, 9.422, 6.395], [0.719, 0.453, 6.79], [4.398, 10.754, 3.021], [5.528, 2.723, 9.384], [6.276, 7.583, 9.38], [8.231, 10.65, 1.787], [4.23, 7.955, 4.059], [7.365, 9.807, 9.152], [2.887, 4.361, 5.87], [2.156, 9.248, 3.202], [5.375, 5.91, 2.822], [8.162, 7.34, 7.542], [2.892, 9.685, 5.703], [10.627, 0.936, 9.132], [10.505, 10.681, 0.342], [6.112, 8.545, 1.767], [4.761, 2.267, 0.965], [4.965, 3.585, 3.965], [5.919, 2.884, 6.55], [5.514, 5.413, 7.906], [3.989, 5.187, 0.656], [2.197, 0.411, 9.223], [10.507, 8.162, 2.062], [2.823, 3.608, 2.088], [10.049, 5.917, 5.259], [8.536, 8.519, 0.413], [6.986, 9.348, 3.86], [0.503, 8.647, 5.326], [1.072, 0.406, 3.978], [4.6, 0.365, 9.026], [4.409, 0.647, 5.688], [2.908, 1.923, 4.155], [10.244, 5.868, 7.887], [6.611, 3.855, 1.59], [7.952, 6.917, 3.19], [1.321, 6.675, 6.659], [1.905, 0.888, 1.279], [2.432, 5.489, 9.249], [4.298, 10.188, 0.467], [2.921, 1.948, 7.251], [9.828, 10.043, 3.547], [0.492, 3.592, 6.915], [6.887, 1.126, 3.35], [8.211, 4.048, 7.407], [9.734, 9.114, 9.278], [7.587, 4.1, 9.794], [0.982, 6.093, 0.684], [5.16, 9.331, 7.542], [2.094, 9.193, 7.946], [1.311, 9.047, 0.303], [0.603, 3.678, 4.171], [10.5, 1.316, 2.211], [10.564, 3.481, 9.529], [6.353, 7.033, 5.473]], "Ta": [[1.107, 4.853, 5.597], [10.591, 10.445, 5.476], [6.011, 7.547, 3.619], [3.047, 10.849, 4.231], [9.315, 4.689, 8.891], [2.489, 7.153, 8.411], [8.787, 1.244, 3.278], [8.125, 7.909, 9.325], [6.381, 3.83, 8.145], [4.785, 4.132, 2.126]]}}, "run_times": ["melt and quench on the learned potential PET-MAD-S 1.6 (with VASP's single points, to correct its pressure), 6 runs (97 to 102 atoms): 7,218 to 10,060 s each on 4 vCPUs (AMD EPYC, Intel Xeon).", "r²SCAN+rVV10 relaxation in VASP, 6 runs (97 to 102 atoms): 334 to 3,930 s each on 16 vCPUs (AMD EPYC, Intel Xeon).", "r²SCAN response to a field in VASP, 4 runs (97 to 102 atoms): 1,608 to 2,796 s each on 16 vCPUs (AMD EPYC).", "r²SCAN+rVV10 force constants in VASP, 4 runs (97 to 102 atoms): 677 to 1,007 s each on 16 vCPUs (AMD EPYC).", "r²SCAN+rVV10 elastic constants in VASP, 6 runs (97 to 102 atoms): 1,097 to 1,574 s each on 16 vCPUs (AMD EPYC, Intel Xeon).", "HSE06 levels in VASP, 4 runs (97 to 102 atoms): 214 to 366 s each on 16 vCPUs (AMD EPYC, Intel Xeon).", "r²SCAN optical spectrum in VASP, 4 runs (97 to 102 atoms): 642 to 1,405 s each on 16 vCPUs (AMD EPYC, Intel Xeon)."]}